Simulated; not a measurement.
{"material": "amorphous Pr₀.₉Ti₀.₁O₀.₉₄N₀.₄ on 4H-SiC", "family": "amorphous insulators on GaN and silicon carbide", "design": {"channel": "4H-SiC", "host": "Pr", "guest": "Ti", "share": 0.1, "nitrogen": 0.3}, "what": "one cell of amorphous Pr₀.₉Ti₀.₁O₀.₉₄N₀.₄", "formula": "Pr36Ti4N16O38", "method": "Quenched from the melt with the learned potential PET-MAD, which also gave the vibrations, and relaxed with its cell in r²SCAN (our DFT code). The gap with vibrations is from one snapshot, so its difference from the gap at rest is noisy. A gap is at Γ. It passes over one filled level for every 20 anions, and up to as many empty ones that are spread over fewer than ten atoms. The optical permittivity is from r²SCAN in VASP.", "check_against_measurements": {"summary": "Barriers for holes were compared with 18 photoemission values from three groups, mostly of simple oxides on GaN. A change of insulator within one group's values was 0.63 eV off, against 1.03 eV for predicting no change, but among the metal oxides alone it was hardly better than predicting no change. Barriers for electrons failed the same check (1.6 eV off, no better than no change), and oxynitrides, the interface's own dipole and the other properties are unchecked.", "properties": {"barrier for holes": {"bar": "missed, with an error in a change of 0.63 eV, where 0.5 was allowed and predicting no change gives 1.03", "least_change_taken_as_resolved": "0.65 eV"}}, "failed": {"barrier for electrons": "an error in a change of 1.63 eV, against a bar of 0.50 and 1.60 for predicting no change"}}, "known_limit": "Against 12 measured cases on GaN and SiC, ten of this method's conduction edges were within about 0.8 eV, as often high as low. MgO's was about 3 eV too low, and that of an oxide of Al and Ti 1.5 eV too high. So a change in the barrier for electrons between insulators was no better than predicting none. Where our DFT code holds a lanthanide's 4f shell in the core, it uses pslibrary's PAW files with an added f projector. That projector was set by agreement with VASP, so a repeat in VASP isn't wholly independent.", "caveats": ["The learned potential treated Pr as La. DFT has Pr with its 4f shell in the core, so the edges leave out any 4f levels.", "By our own rule, a cell is partly crystallised if its cations' strongest Bragg peak is over half a perfect crystal's. Glassy ones have 0.15 to 0.4 of it, and some lie between.", "The hybrid's gaps of these glasses can miss those of real films by about 2 eV either way. Silica's is 9.9 eV against a measured 8.9 (Afanas'ev and Stesmans, 2000), and MgO's barriers on GaN are 2.3 eV for holes and 0.1 for electrons, against a measured 1.2 and 2.8 (Supardan and colleagues, 2019)."], "quench_ps": 13.8, "partly_crystallised": false, "density_g_cm3": 5.879, "optical_permittivity_zz": 4.851, "gap_ev": {"r2scan": 2.254, "hse06": 2.973, "dielectric_dependent_pbe0": 3.39, "dielectric_dependent_pbe0_with_vibrations": 3.372}, "cations": {"Pr": {"anions_around": 5.639, "median_bond_angstrom": 2.436}, "Ti": {"anions_around": 4.25, "median_bond_angstrom": 1.868}}, "largest_force_left_ev_angstrom": 0.023, "structure_from_learned_potential": {"lattice_angstrom": [[12.075, 0.0, 0.0], [0.0, 12.075, 0.0], [0.0, 0.0, 12.075]], "sites_fractional": [["O", 0.9379, 0.9537, 0.8531], ["Ti", 0.0351, 0.5648, 0.7118], ["Pr", 0.1127, 0.468, 0.4293], ["Pr", 0.8124, 0.1171, 0.8711], ["O", 0.4336, 0.0104, 0.0344], ["Pr", 0.7502, 0.9972, 0.4914], ["Pr", 0.0301, 0.8591, 0.0064], ["Pr", 0.814, 0.8285, 0.7703], ["O", 0.138, 0.5141, 0.807], ["Ti", 0.4949, 0.831, 0.6573], ["O", 0.8591, 0.0339, 0.3359], ["N", 0.0042, 0.8509, 0.2045], ["Pr", 0.8279, 0.3083, 0.6298], ["Pr", 0.2972, 0.0905, 0.8613], ["Pr", 0.3965, 0.4879, 0.3618], ["O", 0.7636, 0.1928, 0.4845], ["O", 0.849, 0.742, 0.9586], ["O", 0.4604, 0.4478, 0.7536], ["N", 0.9252, 0.2205, 0.9949], ["Pr", 0.8161, 0.7848, 0.229], ["Pr", 0.1547, 0.7312, 0.2693], ["O", 0.8194, 0.6725, 0.4235], ["O", 0.459, 0.1999, 0.8643], ["Pr", 0.582, 0.3445, 0.8631], ["O", 0.9453, 0.4423, 0.7091], ["O", 0.6736, 0.5346, 0.9463], ["O", 0.1451, 0.8261, 0.4475], ["Pr", 0.2923, 0.81, 0.8534], ["O", 0.4058, 0.5682, 0.162], ["O", 0.9159, 0.4964, 0.9793], ["Pr", 0.7526, 0.0661, 0.173], ["N", 0.1687, 0.9979, 0.9955], ["O", 0.4481, 0.9329, 0.7833], ["O", 0.9497, 0.3837, 0.202], ["O", 0.7026, 0.8963, 0.1157], ["Pr", 0.0441, 0.3369, 0.8483], ["Pr", 0.6362, 0.6904, 0.4798], ["N", 0.5903, 0.0899, 0.2713], ["N", 0.6934, 0.2339, 0.752], ["O", 0.2801, 0.3721, 0.4845], ["O", 0.3941, 0.8172, 0.2068], ["Pr", 0.8067, 0.3427, 0.0674], ["Pr", 0.9089, 0.2376, 0.3384], ["N", 0.4435, 0.3258, 0.2699], ["N", 0.7324, 0.3244, 0.2547], ["Pr", 0.5689, 0.8963, 0.969], ["Pr", 0.2666, 0.2236, 0.3332], ["Pr", 0.056, 0.5065, 0.1169], ["N", 0.0858, 0.1545, 0.2746], ["O", 0.2125, 0.4245, 0.2506], ["Pr", 0.5013, 0.1846, 0.1082], ["Pr", 0.0404, 0.0387, 0.6946], ["Pr", 0.0926, 0.178, 0.0806], ["O", 0.4511, 0.7873, 0.5018], ["Pr", 0.5212, 0.6189, 0.8117], ["O", 0.0235, 0.5942, 0.2996], ["Pr", 0.0471, 0.9897, 0.3678], ["Pr", 0.3199, 0.3921, 0.0956], ["O", 0.6824, 0.9696, 0.8309], ["N", 0.4455, 0.7347, 0.9653], ["Pr", 0.2662, 0.7091, 0.5537], ["O", 0.5122, 0.3744, 0.0431], ["Pr", 0.5933, 0.5027, 0.1581], ["Pr", 0.9685, 0.7452, 0.5264], ["Ti", 0.3674, 0.7082, 0.0976], ["Pr", 0.8315, 0.5033, 0.3267], ["Pr", 0.5559, 0.0965, 0.7174], ["Pr", 0.3026, 0.0149, 0.5563], ["N", 0.102, 0.5977, 0.5769], ["N", 0.896, 0.9175, 0.5946], ["N", 0.189, 0.2237, 0.7824], ["O", 0.9473, 0.6944, 0.7157], ["Pr", 0.285, 0.9776, 0.1461], ["O", 0.9358, 0.1951, 0.7331], ["N", 0.3866, 0.7251, 0.7141], ["Pr", 0.3116, 0.3328, 0.6802], ["N", 0.6185, 0.746, 0.6845], ["N", 0.7806, 0.5976, 0.1499], ["O", 0.216, 0.9436, 0.7217], ["O", 0.133, 0.0807, 0.523], ["Pr", 0.601, 0.2556, 0.3741], ["O", 0.6828, 0.1785, 0.0248], ["O", 0.3275, 0.0325, 0.3551], ["O", 0.2583, 0.6156, 0.3926], ["O", 0.93, 0.3876, 0.4536], ["Ti", 0.8053, 0.6019, 0.9967], ["O", 0.5971, 0.5404, 0.3612], ["O", 0.3891, 0.1648, 0.6259], ["Pr", 0.4997, 0.9266, 0.3438], ["O", 0.5496, 0.973, 0.5627], ["O", 0.6753, 0.8448, 0.3734], ["N", 0.2176, 0.7334, 0.0643], ["O", 0.2966, 0.1902, 0.1294], ["O", 0.1425, 0.3661, 0.0249]]}, "structure_after_r2scan": {"lattice_angstrom": [[12.045, -0.46, 0.004], [-0.46, 12.248, 0.324], [0.004, 0.324, 11.696]], "sites_fractional": [["O", 0.9333, 0.9623, 0.8554], ["Ti", 0.0188, 0.5828, 0.7145], ["Pr", 0.1134, 0.4618, 0.4268], ["Pr", 0.8083, 0.1159, 0.8706], ["O", 0.4356, 0.0251, 0.0275], ["Pr", 0.749, 0.9935, 0.4875], ["Pr", 0.0243, 0.8717, 0.014], ["Pr", 0.8124, 0.8332, 0.7658], ["O", 0.1452, 0.6474, 0.7817], ["Ti", 0.498, 0.8282, 0.6511], ["O", 0.8587, 0.043, 0.3302], ["N", 0.0009, 0.8528, 0.2207], ["Pr", 0.8432, 0.3113, 0.6327], ["Pr", 0.2987, 0.0713, 0.8657], ["Pr", 0.3915, 0.4898, 0.3667], ["O", 0.7601, 0.1865, 0.496], ["O", 0.8489, 0.7485, 0.9555], ["O", 0.4673, 0.4517, 0.7455], ["N", 0.9281, 0.2095, 0.0072], ["Pr", 0.8025, 0.7852, 0.2198], ["Pr", 0.1588, 0.7371, 0.2801], ["O", 0.8177, 0.6748, 0.4059], ["O", 0.4527, 0.2039, 0.8108], ["Pr", 0.584, 0.3453, 0.855], ["O", 0.9722, 0.4346, 0.7369], ["O", 0.6786, 0.5304, 0.9352], ["O", 0.1554, 0.8273, 0.4695], ["Pr", 0.2678, 0.7787, 0.8579], ["O", 0.415, 0.5632, 0.1665], ["O", 0.9213, 0.5153, 0.9843], ["Pr", 0.7457, 0.0649, 0.1678], ["N", 0.1641, 0.009, 0.0193], ["O", 0.4417, 0.9481, 0.7655], ["O", 0.9514, 0.3864, 0.2], ["O", 0.6987, 0.9044, 0.0935], ["Pr", 0.0587, 0.3067, 0.8491], ["Pr", 0.6377, 0.6855, 0.482], ["N", 0.5896, 0.0881, 0.277], ["N", 0.7007, 0.243, 0.7539], ["O", 0.2722, 0.3691, 0.492], ["O", 0.375, 0.8114, 0.2164], ["Pr", 0.8196, 0.346, 0.0585], ["Pr", 0.9037, 0.2406, 0.3359], ["N", 0.447, 0.327, 0.2828], ["N", 0.7216, 0.3365, 0.2471], ["Pr", 0.5548, 0.9076, 0.9532], ["Pr", 0.2735, 0.2097, 0.3663], ["Pr", 0.0799, 0.5128, 0.1077], ["N", 0.0828, 0.167, 0.2974], ["O", 0.2144, 0.4292, 0.2537], ["Pr", 0.5066, 0.1899, 0.1202], ["Pr", 0.0479, 0.0429, 0.6963], ["Pr", 0.0998, 0.1807, 0.1007], ["O", 0.4579, 0.7725, 0.5015], ["Pr", 0.5156, 0.6211, 0.8217], ["O", 0.0323, 0.5879, 0.2886], ["Pr", 0.0405, 0.9917, 0.3776], ["Pr", 0.3264, 0.3852, 0.107], ["O", 0.6805, 0.975, 0.805], ["N", 0.44, 0.7378, 0.9724], ["Pr", 0.2486, 0.691, 0.5747], ["O", 0.5077, 0.3686, 0.0357], ["Pr", 0.5968, 0.4831, 0.1709], ["Pr", 0.9624, 0.7489, 0.5149], ["Ti", 0.3645, 0.6996, 0.1093], ["Pr", 0.8442, 0.5078, 0.3179], ["Pr", 0.5624, 0.1034, 0.6934], ["Pr", 0.3052, 0.9913, 0.5644], ["N", 0.0687, 0.5941, 0.5675], ["N", 0.9041, 0.9213, 0.5825], ["N", 0.1952, 0.205, 0.7753], ["O", 0.9073, 0.6802, 0.6983], ["Pr", 0.2954, 0.9858, 0.1576], ["O", 0.9406, 0.1898, 0.7319], ["N", 0.3873, 0.7276, 0.7203], ["Pr", 0.34, 0.3037, 0.6718], ["N", 0.6205, 0.7498, 0.6879], ["N", 0.7711, 0.6035, 0.1501], ["O", 0.2035, 0.938, 0.7472], ["O", 0.1545, 0.0786, 0.5243], ["Pr", 0.597, 0.2456, 0.3845], ["O", 0.6777, 0.184, 0.0185], ["O", 0.3224, 0.0166, 0.3587], ["O", 0.2559, 0.6128, 0.4037], ["O", 0.9273, 0.3838, 0.4542], ["Ti", 0.8059, 0.6055, 0.995], ["O", 0.5875, 0.5395, 0.3749], ["O", 0.4082, 0.1659, 0.562], ["Pr", 0.4952, 0.9152, 0.3507], ["O", 0.5477, 0.9691, 0.5463], ["O", 0.6736, 0.8439, 0.3647], ["N", 0.2103, 0.6983, 0.0757], ["O", 0.3023, 0.1883, 0.1446], ["O", 0.155, 0.3684, 0.0138]]}, "run_times": ["r²SCAN and HSE06 on the channel's crystal in our DFT code (8 atoms): 8 s on 16 vCPUs (Intel Xeon).", "melt, quench and vibrations of the glass with PET-MAD, 6 runs (94 atoms): 745 to 2,291 s each on 4 vCPUs (AMD EPYC, Intel Xeon).", "r²SCAN relaxation of the glass in our DFT code, 6 runs (94 atoms): 591 to 1,099 s each on 16 vCPUs (Intel Xeon).", "levels of the glass in our DFT code, once with HSE06 and twice with dielectric-dependent PBE0, 6 runs (94 atoms): 451 to 552 s each on 16 vCPUs (Intel Xeon).", "melt and quench of the insulator on the channel with PET-MAD, 10 runs (270 atoms): 620 to 3,597 s each on 16 vCPUs (AMD EPYC, Intel Xeon).", "r²SCAN relaxation of the stack in our DFT code, 10 runs (366 atoms): 353 to 1,117 s each on 16 vCPUs (AMD EPYC, Intel Xeon)."]}